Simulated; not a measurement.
{"formula": "Hg4Te2SeS", "space_group": "I-42m", "property": "lattice thermal conductivity", "of": {"temperature_K": 300}, "method": {"name": "harmonic phonons by finite displacements in r²SCAN+rVV10", "program": "Our DFT code for the forces and phonopy 4.13 for the interpolation, with our own scripts for the force constants and sums", "known_error": "In our tests of r²SCAN, 11 of 136 crystals with a measured structure had an imaginary mode, and in 7 crystals whose lowest mode was at 20i to 73i cm⁻¹, VASP's lay within 9 cm⁻¹ of it."}, "notes": ["The electrons are smeared by 0.15 eV, which weakens any anomaly that comes from the Fermi surface.", "In a metal an imaginary mode can depend on the functional: in our test on a compound without moments, one of about 70i cm⁻¹ in r²SCAN was a real 75 in PBEsol.", "The k-points can move a metal's low modes far: in our tests a denser mesh raised one by half in one metal, and made a large imaginary one real in another.", "Wavevectors q are in the reciprocal axes of the conventional cell.", "The values leave out spin–orbit coupling."], "caution": "The crystal's structure or ground state is in some doubt; see the notes after the results.", "values": {"conductivity_W_per_m_K": null}, "structure": {"cell": {"a": 6.289, "c": 12.491}, "sites": [["Hg", "8i", 0.2425, 0.2425, 0.386], ["Te", "4d", 0, 0.5, 0.25], ["Se", "2a", 0, 0, 0], ["S", "2b", 0, 0, 0.5]], "relaxed_in": "r²SCAN+rVV10", "starting_structure": "a calculated one from the Alexandria database"}, "ground_state": {"method": "r²SCAN+rVV10", "program": "our DFT code", "energy_above_hull_meV_per_atom": 37, "magnetic_order": "none"}, "notes_on_the_results": {"notes": ["No conductivity was calculated, since the Boltzmann equation needs every phonon to be real.", "There are imaginary modes at 1 of the 4 wavevectors that were calculated. The lowest calculated mode is 14i cm⁻¹ at the zone-boundary point q = (0, 0, 1). It has 89% of its kinetic energy on Hg, and moves the atoms mostly perpendicular to c. So the crystal, as calculated, would probably distort at 0 K, unless zero-point motion prevents it. Heat can make such a structure stable, which harmonic phonons can't show.", "The remaining notes are on the crystal's structure and ground state.", "The ground state's bands, in r²SCAN+rVV10, touch or overlap only slightly, and that functional can close a real gap."]}, "run_times": {"this_property": ["Our DFT code, r²SCAN+rVV10 single point (8 atoms, 8×8×8 k-mesh): 45 s on 4 vCPUs (AMD EPYC).", "Our DFT code, r²SCAN+rVV10 single point, 59 runs: from 23 s (8 atoms, 1,024 k-points) to 2.4 min (16 atoms, 512 k-points) on 16 vCPUs (AMD EPYC), summing to 87 min.", "phonopy, phonon spectrum and thermal properties from given force constants (8 atoms): 1 s on 4 vCPUs (Intel Xeon).", "phonopy, phonon density of states from given force constants (8 atoms): 1 s on 4 vCPUs (Intel Xeon).", "Together these used 23 vCPU-hours."]}}